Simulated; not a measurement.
{"series": "Cd through openings in monolayer h-BN", "what_changes": "the opening", "about": "These values are gathered from the members' own records, and the series may have further members that aren't given here. A pair of members is compared in the methods that have both. The methods disagree on it if two put it in opposite orders, each by more than any stated margin, and it's otherwise too close to tell if one is within that margin. Signs are counted likewise. A percentage is null where the mean size is within the margin. Agreement between methods doesn't show that they're right.", "quantities": [{"quantity": "the barrier for one neutral atom to pass through, from where it lands on the upper face (0 where it falls into the opening; a low one can hide a deep trap, as it leaves out the energy to get away), in eV", "methods_and_checks": ["Plane-wave PAW DFT in our DFT code, on a neutral, free-standing sheet. r²SCAN+rVV10 (in TaS₂ and NbS₂, rev-vdW-DF2) relaxed the minima and paths, which the learned potential PET-MAD-S 1.6 proposed, and the other functionals are single points at its structures. The barriers are unchecked, as we found no measured one for a metal's passage through a known opening. Against related measurements, mostly on supported sheets or bulk crystals, r²SCAN+rVV10 missed two of our marks. Taking a top under the free atom's energy plus 0.3 eV as passable, it gave 4 of 5 reported outcomes (3 of them inferred with DFT's help), but not the only one that was blocked, Au at bilayer silica. For K on graphene it gave a binding 46% (0.46 eV) stronger, and a height just over 7% lower, than those on graphite, against marks of 25% and 7%. It met our marks on 6 bond lengths in graphene's holes (1.2% off on average; 4 are EXAFS fits of N-doped carbon powders) and on adatoms' sites and magnetism (5 of 6 right, but not Co's site). The search can miss a lower path or minimum. A second one, with other random starts and twice the effort, moved 5 of 58 random cases' barriers by over 0.1 eV: one down by 0.4 eV (53%), and four up by 8 to 14%. Another learned potential led DFT to a barrier over 0.1 eV lower in 2 of 27 (by 4 to 5%), and to such a deeper minimum in 1 of 28 (by 7% of its binding). Cells about twice as large moved 10 barriers by 0.05 eV on average (1.5% of their mean, but 45% of the smallest), and their binding energies by up to 7%, though the cases that depend most on the k-mesh weren't among them. In 4 cases VASP, on the same structures, differed by up to 0.02 eV in the barrier (at most 8%) and up to 0.13 eV in the binding energy (29% of that one)."], "members": [{"member": "a 21.8° tilt boundary of pentagons and heptagons, with B–B bonds", "r²SCAN+rVV10": 7.47, "HSE06+rVV10": 7.65, "rev-vdW-DF2": 7.52, "RPBE": 7.56}, {"member": "a 21.8° tilt boundary of pentagons and heptagons, with N–N bonds", "r²SCAN+rVV10": 5.06, "HSE06+rVV10": 5.46, "rev-vdW-DF2": 5.4, "RPBE": 5.32}, {"member": "no defect", "r²SCAN+rVV10": 10.56, "HSE06+rVV10": 10.9, "rev-vdW-DF2": 10.48, "RPBE": 10.36}, {"member": "a single B vacancy", "note": "In r²SCAN+rVV10 the opening holds the atom 2.7 eV more tightly than the perfect sheet does, so getting away costs more than passing.", "r²SCAN+rVV10": 1.62, "HSE06+rVV10": 1.65, "rev-vdW-DF2": 1.71, "RPBE": 1.83}, {"member": "a single B vacancy whose 3 rim atoms are replaced by O", "r²SCAN+rVV10": 4.52, "HSE06+rVV10": 4.71, "rev-vdW-DF2": 4.74, "RPBE": 4.86}, {"member": "a single N vacancy", "r²SCAN+rVV10": 4.67, "HSE06+rVV10": 4.92, "rev-vdW-DF2": 4.96, "RPBE": 5.27}, {"member": "a divacancy", "note": "In r²SCAN+rVV10 the opening holds the atom 3.7 eV more tightly than the perfect sheet does, so getting away costs more than passing.", "r²SCAN+rVV10": 0.03, "HSE06+rVV10": 0.03, "rev-vdW-DF2": 0.04, "RPBE": 0.07}, {"member": "a four-atom hole (one B and its three neighbours)", "r²SCAN+rVV10": 2.37, "HSE06+rVV10": 2.47, "rev-vdW-DF2": 2.77, "RPBE": 3.21}, {"member": "a four-atom hole (one N and its three neighbours)", "note": "From above the atom relaxes as far as it does from below, so no barrier was found on the way in. What holds it back is the depth of its minimum. In r²SCAN+rVV10 the opening holds the atom 4.1 eV more tightly than the perfect sheet does, so getting away costs more than passing.", "r²SCAN+rVV10": 0.0}, {"member": "a four-atom hole (one N and its three neighbours) whose 6 rim atoms are replaced by O", "r²SCAN+rVV10": 1.76, "HSE06+rVV10": 1.83, "rev-vdW-DF2": 1.89, "RPBE": 2.38}, {"member": "a four-atom hole (one N and its three neighbours) whose 6 rim atoms each carry one H", "r²SCAN+rVV10": 2.17, "HSE06+rVV10": 2.34, "rev-vdW-DF2": 2.24, "RPBE": 2.5}, {"member": "a six-atom hole (one ring)", "note": "From above the atom relaxes as far as it does from below, so no barrier was found on the way in. What holds it back is the depth of its minimum. In r²SCAN+rVV10 the opening holds the atom 2.2 eV more tightly than the perfect sheet does, so getting away costs more than passing.", "r²SCAN+rVV10": 0.0}, {"member": "a six-atom hole (one ring) whose 6 rim atoms each carry one H", "r²SCAN+rVV10": 1.87, "HSE06+rVV10": 2.07, "rev-vdW-DF2": 1.89, "RPBE": 1.97}], "agreement": {"margin": 0.1, "all methods": {"on_each_member's_sign": {"agree": 10, "disagree": 0, "too_close_to_tell": 1}, "on_each_pair's_order": {"agree": 53, "disagree": 1, "too_close_to_tell": 1}}, "HSE06+rVV10 against r²SCAN+rVV10": {"on_each_member's_sign": {"agree": 10, "disagree": 0, "too_close_to_tell": 1}, "on_each_pair's_order": {"agree": 55, "disagree": 0}, "mean_difference": 0.175, "mean_absolute_difference_as_percent_of_the_mean_size": 4.6, "mean_absolute_difference_in_changes_between_members_as_percent_of_their_mean_size": 4.3}, "rev-vdW-DF2 against r²SCAN+rVV10": {"on_each_member's_sign": {"agree": 10, "disagree": 0, "too_close_to_tell": 1}, "on_each_pair's_order": {"agree": 54, "disagree": 0, "too_close_to_tell": 1}, "mean_difference": 0.14, "mean_absolute_difference_as_percent_of_the_mean_size": 4.0, "mean_absolute_difference_in_changes_between_members_as_percent_of_their_mean_size": 5.3}, "RPBE against r²SCAN+rVV10": {"on_each_member's_sign": {"agree": 10, "disagree": 0, "too_close_to_tell": 1}, "on_each_pair's_order": {"agree": 53, "disagree": 1, "too_close_to_tell": 1}, "mean_difference": 0.294, "mean_absolute_difference_as_percent_of_the_mean_size": 8.6, "mean_absolute_difference_in_changes_between_members_as_percent_of_their_mean_size": 10.3}}}, {"quantity": "the atom's binding energy in the deepest minimum that was found at the opening with the sheet's atoms in their places, from the free atom (positive where it binds), in eV", "methods_and_checks": ["Plane-wave PAW DFT in our DFT code, on a neutral, free-standing sheet. r²SCAN+rVV10 (in TaS₂ and NbS₂, rev-vdW-DF2) relaxed the minima and paths, which the learned potential PET-MAD-S 1.6 proposed, and the other functionals are single points at its structures. The barriers are unchecked, as we found no measured one for a metal's passage through a known opening. Against related measurements, mostly on supported sheets or bulk crystals, r²SCAN+rVV10 missed two of our marks. Taking a top under the free atom's energy plus 0.3 eV as passable, it gave 4 of 5 reported outcomes (3 of them inferred with DFT's help), but not the only one that was blocked, Au at bilayer silica. For K on graphene it gave a binding 46% (0.46 eV) stronger, and a height just over 7% lower, than those on graphite, against marks of 25% and 7%. It met our marks on 6 bond lengths in graphene's holes (1.2% off on average; 4 are EXAFS fits of N-doped carbon powders) and on adatoms' sites and magnetism (5 of 6 right, but not Co's site). The search can miss a lower path or minimum. A second one, with other random starts and twice the effort, moved 5 of 58 random cases' barriers by over 0.1 eV: one down by 0.4 eV (53%), and four up by 8 to 14%. Another learned potential led DFT to a barrier over 0.1 eV lower in 2 of 27 (by 4 to 5%), and to such a deeper minimum in 1 of 28 (by 7% of its binding). Cells about twice as large moved 10 barriers by 0.05 eV on average (1.5% of their mean, but 45% of the smallest), and their binding energies by up to 7%, though the cases that depend most on the k-mesh weren't among them. In 4 cases VASP, on the same structures, differed by up to 0.02 eV in the barrier (at most 8%) and up to 0.13 eV in the binding energy (29% of that one)."], "members": [{"member": "a 21.8° tilt boundary of pentagons and heptagons, with B–B bonds", "r²SCAN+rVV10": 0.24, "HSE06+rVV10": 0.2, "rev-vdW-DF2": 0.16, "RPBE": -0.11}, {"member": "a 21.8° tilt boundary of pentagons and heptagons, with N–N bonds", "r²SCAN+rVV10": 0.23, "HSE06+rVV10": 0.2, "rev-vdW-DF2": 0.18, "RPBE": -0.13}, {"member": "no defect", "r²SCAN+rVV10": 0.17, "HSE06+rVV10": 0.16, "rev-vdW-DF2": 0.13, "RPBE": -0.12}, {"member": "a single B vacancy", "r²SCAN+rVV10": 2.9, "HSE06+rVV10": 2.95, "rev-vdW-DF2": 2.73, "RPBE": 2.19}, {"member": "a single B vacancy whose 3 rim atoms are replaced by O", "r²SCAN+rVV10": 0.22, "HSE06+rVV10": 0.17, "rev-vdW-DF2": 0.13, "RPBE": -0.19}, {"member": "a single N vacancy", "r²SCAN+rVV10": 0.42, "HSE06+rVV10": 0.41, "rev-vdW-DF2": 0.28, "RPBE": -0.04}, {"member": "a divacancy", "r²SCAN+rVV10": 3.89, "HSE06+rVV10": 3.92, "rev-vdW-DF2": 3.3, "RPBE": 2.46}, {"member": "a four-atom hole (one B and its three neighbours)", "r²SCAN+rVV10": 0.26, "HSE06+rVV10": 0.21, "rev-vdW-DF2": 0.13, "RPBE": -0.19}, {"member": "a four-atom hole (one N and its three neighbours)", "r²SCAN+rVV10": 4.25, "HSE06+rVV10": 3.78, "rev-vdW-DF2": 2.65, "RPBE": 1.86}, {"member": "a four-atom hole (one N and its three neighbours) whose 6 rim atoms are replaced by O", "r²SCAN+rVV10": 0.25, "HSE06+rVV10": 0.2, "rev-vdW-DF2": 0.15, "RPBE": -0.19}, {"member": "a four-atom hole (one N and its three neighbours) whose 6 rim atoms each carry one H", "r²SCAN+rVV10": 0.23, "HSE06+rVV10": 0.21, "rev-vdW-DF2": 0.17, "RPBE": -0.13}, {"member": "a six-atom hole (one ring)", "r²SCAN+rVV10": 2.39, "HSE06+rVV10": 2.2, "rev-vdW-DF2": 1.91, "RPBE": 1.49}, {"member": "a six-atom hole (one ring) whose 6 rim atoms each carry one H", "r²SCAN+rVV10": 0.19, "HSE06+rVV10": 0.17, "rev-vdW-DF2": 0.12, "RPBE": -0.14}], "agreement": {"margin": 0.1, "all methods": {"on_each_member's_sign": {"agree": 4, "disagree": 8, "too_close_to_tell": 1}, "on_each_pair's_order": {"agree": 43, "disagree": 2, "too_close_to_tell": 33}}, "HSE06+rVV10 against r²SCAN+rVV10": {"on_each_member's_sign": {"agree": 13, "disagree": 0}, "on_each_pair's_order": {"agree": 49, "disagree": 1, "too_close_to_tell": 28}, "mean_difference": -0.0662, "mean_absolute_difference_as_percent_of_the_mean_size": 6.5, "mean_absolute_difference_in_changes_between_members_as_percent_of_their_mean_size": 7.6}, "rev-vdW-DF2 against r²SCAN+rVV10": {"on_each_member's_sign": {"agree": 13, "disagree": 0}, "on_each_pair's_order": {"agree": 47, "disagree": 1, "too_close_to_tell": 30}, "mean_difference": -0.277, "mean_absolute_difference_as_percent_of_the_mean_size": 23.0, "mean_absolute_difference_in_changes_between_members_as_percent_of_their_mean_size": 23.4}, "RPBE against r²SCAN+rVV10": {"on_each_member's_sign": {"agree": 4, "disagree": 8, "too_close_to_tell": 1}, "on_each_pair's_order": {"agree": 43, "disagree": 2, "too_close_to_tell": 33}, "mean_difference": -0.683, "mean_absolute_difference_as_percent_of_the_mean_size": 56.8, "mean_absolute_difference_in_changes_between_members_as_percent_of_their_mean_size": 35.6}}}]}